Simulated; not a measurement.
{"step": "Co(CH3CH(CH3)NCHCHNC(CH3)CH3)(iPr-dad)* → Co(iPr-dad)* + CH3CH(CH3)NCHCHNC(CH3)CH3*", "abbreviations": {"iPr-dad": "1,4-diisopropyl-1,4-diazabutadiene, C8H16N2"}, "face": "CoAl(110)", "about": "Part of a network of reactions for the thermal atomic layer deposition of CoAl on itself. The slab was cut from the crystal at rev-vdW-DF2's lattice (a = 2.839 Å), and is 6.2 Å thick, with its lowest 50% of atoms held and Al and Co outermost. It's the face that NiAl and RhAl have lowest in rev-vdW-DF2, and its surface energy is 5% above that of CoAl's own lowest, (210), at the middle of the film's range of chemical potentials. In rev-vdW-DF2's tests of this slab with Cl, CO and an adatom, a finer k-mesh than the energies' moved an energy of adsorption by up to 0.02 eV (0.8%), a wider cell (where the site was the same) by 0.006 eV (0.3%), and more held layers by 0.04 eV (1.9%), where the percentages are of those energies' mean size. The clean slab has no moment in rev-vdW-DF2, but r²SCAN+rVV10 has a magnetic state that is 41 meV an atom lower, which isn't used.", "method": "Plane-wave PAW DFT in our DFT code. rev-vdW-DF2 made the structures and vibrations, from starts that learned potentials proposed, and r²SCAN+rVV10, optB88-vdW and RPBE are single points on those structures. optB88-vdW is close kin to rev-vdW-DF2, so their agreement shows little, and RPBE has no dispersion, so it binds large fragments too weakly. A star marks what is adsorbed. Each fragment is alone in its cell on a clean face, where a film that grows is crowded and rough. Energies are electronic, with no zero-point energy unless they say so. The slab is Al56Co56, with its lowest 56 atoms held, in a cell of 1.60 nm² by 25 Å, with a dipole correction. Its k-mesh is 2×2 shifted for structures and 2×2 shifted for energies, which are extrapolated from a Gaussian smearing of 0.2 eV. Each energy had a search for lower electronic states. rev-vdW-DF2's also tested for a magnet, and the other methods have spin only where it found one. Wavenumbers are with the slab held still, so by the reduced mass the stretch of a bond to one of its atoms is too low, by up to about half where that atom is much the lighter. Reactants and products are each at their lowest found, and apart, from runs that aren't among those timed here. Atoms count as bonded within 1.22 times the sum of their covalent radii plus 0.1 Å, and hollows of different stacking aren't told apart.", "search": "The learned potential PET-MAD began 32 scans, and refined the lowest, which it also tried at 24 other places. Another learned potential climbed from 32 copies of the lowest tops. A second search began from a low pose of Co(CH3CH(CH3)NCHCHNC(CH3)CH3)(iPr-dad)* that DFT had relaxed. DFT tried 4 of the lowest paths, and a lower one may exist. Moves between sites and conformers are taken to be faster than the step. One calculator jumped between all these structures, which is the likely cause of any warning on its trajectory's energy.", "known_errors": ["Against 15 barriers of small molecules on Ru, Rh, Ir and NiAl, derived from measurements (three are those of functionals that match molecular beams, one of them RPBE), the mean absolute error was 0.41 eV (46% of the mean size) in rev-vdW-DF2, 0.50 (55%) in r²SCAN+rVV10, 0.35 (39%) in optB88-vdW and 0.16 (18%) in RPBE. On average rev-vdW-DF2 put the 7 from the gas 0.56 eV (77%) too low, the 5 splittings on the surface 0.29 eV (31%) too low and the 3 recombinations 0.28 eV (22%) too high. In rev-vdW-DF2, 29 differences between them of over 0.2 eV (0.87 on average) were 58% off, and 86% had the right sign. So rev-vdW-DF2 missed our pass mark (0.2 eV and 25%, with differences under 50% off and 85% right in sign). RPBE met it. Trends between faces are barely tested. No measured case had a halogen, a precursor or a large ligand, or was on Mo or a silicide.", "In all 26 whole reactions that were checked against tabulated enthalpies (of metal halides, carbonyls and RuO₄), all four methods put the way from the gaseous precursor to the film too far uphill, by a mean 1.6 to 1.9 eV a molecule (47% to 57% of the mean size). Their spread doesn't show this error, and how it's shared among the steps is unknown.", "A random 162 steps were searched again on PET-MAD alone, about three times as hard and from another seed. In rev-vdW-DF2 its top was over 0.1 eV lower (about 14% of a typical barrier) in 24, and that much higher in 11. Only 10 of the lower ones were converged saddles that lead to the products, and those were at most 0.5 eV lower.", "As a test of the program alone, VASP made r²SCAN+rVV10 single points on the same structures for 1099 steps of smaller fragments without spin. Its barriers differed from our DFT code's by a mean 0.004 eV (0.6% of their mean size), and by at most 0.03."], "outcome": "The top is a saddle that was converged on DFT's forces, with a negative curvature along its mode. DFT relaxations from its two sides gave the structures before and after it. Those could stop at 0.05 eV/Å, so either may be a shelf and no true minimum.", "top_above_the_reactants_eV": {"rev-vdW-DF2": 1.08, "optB88-vdW": 0.96, "RPBE": 0.57}, "reaction_energy_eV": {"rev-vdW-DF2": -0.4, "optB88-vdW": -0.24, "RPBE": -0.65, "signs": "agree"}, "rates": {"about": "By transition-state theory, at kT/h over the highest in free energy of the top and the two sides, with no tunnelling, diffusion or count of equivalent paths. Where two fragments meet, a constant is per site, and is to be multiplied by both coverages. The adsorbate's atoms vibrate harmonically on a rigid slab, with imaginary modes and those under 50 cm⁻¹ raised to that, which understates the entropy of what is loosely bound.", "°C": [200, 300, 400], "forward": {"rev-vdW-DF2_zero_point_change_to_the_top_eV": -0.04, "rev-vdW-DF2_prefactor_over_the_top_at_300_°C_per_s": "1.1e+13", "log10_rate_constant_per_s": {"rev-vdW-DF2": [1.9, 3.9, 5.3], "r²SCAN+rVV10": [2.1, 4.1, 5.4], "optB88-vdW": [3.2, 4.9, 6.2], "RPBE": [7.3, 8.3, 9.1], "range": [5.4, 4.4, 3.8], "range_without_RPBE": [1.3, 1.0, 0.9]}}, "backward": {"rev-vdW-DF2_zero_point_change_to_the_top_eV": 0.02, "rev-vdW-DF2_prefactor_over_the_top_at_300_°C_per_s": "4.7e+13", "log10_rate_constant_per_s": {"rev-vdW-DF2": [-2.3, 0.5, 2.5], "r²SCAN+rVV10": [-2.6, 0.3, 2.3], "optB88-vdW": [0.7, 3.0, 4.6], "RPBE": [0.4, 2.8, 4.5], "range": [3.3, 2.7, 2.3], "range_without_RPBE": [3.3, 2.7, 2.3]}}}, "in_rev-vdW-DF2": {"apart": {"Co(CH3CH(CH3)NCHCHNC(CH3)CH3)(iPr-dad)*": "Co to 2 Al and 2 Co; N to 1 Co; C to 1 Al and 1 Co (×2); C to 1 Co (×2); N to 1 Al and 1 Co (×2)", "Co(iPr-dad)*": "Co to 2 Al and 1 Co; N to 1 Co; C to 1 Co (×2)", "CH3CH(CH3)NCHCHNC(CH3)CH3*": "C to 1 Co (×3); N to 1 Al and 1 Co (×2)"}, "along_the_path": {"before": {"eV_against_the_top_on_the_structures_mesh": -0.12, "parting_Co1–N37_Å": 2.07, "bonded": "Co to 1 Al and 2 Co; N to 1 Al and 1 Co (×2); C to 1 Al and 1 Co (×3)"}, "top": {"eV_against_the_top_on_the_structures_mesh": 0.0, "parting_Co1–N37_Å": 2.74, "bonded": "Co to 2 Al and 2 Co; N to 1 Al and 1 Co (×2); C to 1 Al and 1 Co (×2); C to 1 Co"}, "after": {"eV_against_the_top_on_the_structures_mesh": -0.37, "parting_Co1–N37_Å": 3.43, "bonded": "Co to 2 Al and 2 Co; N to 1 Al (×2); C to 1 Co; C to 1 Al and 1 Co (×2); N to 1 Al and 1 Co"}}, "at_the_top": {"bonds_to_the_slab_Å": {"Co1–Co(s)": [2.23, 2.31], "Co1–Al(s)": [2.55, 2.67], "N12–Al(s)": [1.95], "N12–Co(s)": [2.28], "C13–Co(s)": [2.22], "C13–Al(s)": [2.3], "C38–Co(s)": [2.09], "C40–Co(s)": [2.01], "C40–Al(s)": [2.5], "N42–Al(s)": [1.96], "N42–Co(s)": [2.04]}, "own_bonds_Å": {"C2–C6": 1.52, "C6–C8": 1.53, "C6–N12": 1.5, "N12–C13": 1.47, "C13–C15": 1.45, "Co1–N17": 1.97, "C15–N17": 1.31, "N17–C18": 1.48, "C18–C20": 1.53, "C18–C24": 1.53, "C28–C32": 1.49, "C32–C33": 1.5, "C32–N37": 1.29, "N37–C38": 1.43, "C38–C40": 1.44, "C40–N42": 1.45, "N42–C43": 1.49, "C43–C45": 1.53, "C43–C49": 1.53}, "bader_charge_e": -2.28, "bader_charges_e": {"Co1": 0.12, "C2": -0.0, "C6": 0.32, "C8": 0.03, "N12": -1.23, "C13": -0.12, "C15": 0.54, "N17": -1.14, "C18": 0.35, "C20": 0.01, "C24": 0.02, "C28": 0.01, "C32": 0.65, "C33": 0.0, "N37": -1.22, "C38": 0.14, "C40": 0.14, "N42": -1.26, "C43": 0.33, "C45": 0.01, "C49": 0.01}, "work_function_eV": {"clean": 5.01, "with_it": 3.46}, "d_band_centre_of_the_bonded_atoms_when_clean_eV": -0.72, "moment_of_the_cell_μB": 4.12, "largest_move_of_a_slab_atom_Å": 0.19, "wavenumbers_cm-1": "19i 48 56 64 69 76 80 85 93 106 108 119 144 148 154 162 173 183 190 191 206 216 219 229 236 239 247 252 256 259 277 292 319 336 349 356 369 394 397 401 406 428 448 459 482 485 512 522 538 556 613 682 699 742 758 794 803 829 862 862 887 887 896 901 902 903 917 924 926 928 934 947 976 999 1027 1049 1080 1081 1098 1101 1107 1116 1121 1124 1137 1147 1157 1170 1219 1235 1258 1271 1276 1280 1297 1310 1311 1318 1334 1336 1338 1344 1345 1354 1355 1360 1362 1376 1402 1412 1422 1424 1425 1427 1429 1430 1432 1435 1440 1442 1448 1449 1455 1495 1598 2562 2663 2776 2837 2865 2884 2897 2907 2918 2922 2925 2939 2947 2952 2959 2965 2985 2986 2992 2993 2994 2995 2996 3006 3008 3011 3015 3030 3037 3040 3058"}}, "doubts": ["Some of these results are doubtful; see the notes after them."], "notes_on_the_results": {"doubts": ["Co(CH3CH(CH3)NCHCHNC(CH3)CH3)(iPr-dad)* had the program's warning on its electronic state: unconfirmed nonmagnetic state.", "Co(iPr-dad)* has a moment, but r²SCAN+rVV10 would make the whole slab a magnet. So that method ran without spin, and its energy includes rev-vdW-DF2's change with spin, of -0.13 eV.", "The top has a moment, but r²SCAN+rVV10 would make the whole slab a magnet. So that method ran without spin, and its energy includes rev-vdW-DF2's change with spin, of -0.62 eV."]}, "run_times": ["a search for a fragment's poses with the learned potential PET-MAD (164 atoms): 1,883 s on 16 vCPUs (AMD EPYC).", "a search for a step's saddles with the learned potential PET-MAD, 2 runs (164 atoms): 2,952 to 3,823 s each on 16 vCPUs (AMD EPYC, Intel Xeon).", "rev-vdW-DF2 search for a saddle and its ends in our DFT code, with the learned potential PET-MAD choosing the steps, 3 runs (164 atoms): 1,876 to 6,682 s each on 16 vCPUs (AMD EPYC, Intel Xeon).", "rev-vdW-DF2 relaxation of a slab in our DFT code (112 atoms): 90 s on 16 vCPUs (AMD EPYC).", "rev-vdW-DF2 single point on a slab in our DFT code, with a search for lower electronic states, 4 runs (112 to 164 atoms): 39 to 1,144 s each on 16 vCPUs (AMD EPYC).", "r²SCAN+rVV10 single point on a slab in our DFT code, with a search for lower electronic states, 2 runs (112 to 164 atoms): 229 to 416 s each on 16 vCPUs (AMD EPYC, Intel Xeon).", "optB88-vdW single point on a slab in our DFT code, with a search for lower electronic states, 2 runs (112 to 164 atoms): 59 to 501 s each on 16 vCPUs (AMD EPYC).", "RPBE single point on a slab in our DFT code, with a search for lower electronic states, 2 runs (112 to 164 atoms): 37 to 902 s each on 16 vCPUs (AMD EPYC).", "searches for saddles and their ends with a learned potential, and not DFT (164 atoms): 35 s on one shared H100.", "rev-vdW-DF2 force constants of an adsorbate by finite differences in our DFT code, 9 runs (164 atoms): 1,491 to 5,518 s each on 16 vCPUs (AMD EPYC, Intel Xeon)."]}